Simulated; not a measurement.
{"formula": "Na2Ti2Sb2O", "space_group": "I4/mmm", "property": "Mössbauer parameters", "of": {"nucleus": "121Sb"}, "method": {"name": "r²SCAN", "program": "dft", "known_error": "In our tests its isomer shifts missed 16 measured ones by 0.5 mm/s on average, and its quadrupole couplings missed 83 measured ones of various elements, three of them Sb's, by 10% in the median."}, "notes": ["The parameters are for atoms at rest. Velocities are for the γ ray of 37.13 keV. The coupling is eQVzz, for the ground level's tabulated quadrupole moment Q of −543 mb (Stone, IAEA, INDC(NDS)-0833, 2021).", "The hyperfine field rests on the calculated magnetic order, leaves out its orbital and dipolar parts, and isn't given as a value. At Sb in Pd₂MnSb it was 15% too large (Phys. Rev. C 13, OSTI 7362589).", "The isomer shift is against InSb, from the density at the nucleus by a straight line that is fitted to the measured shifts of 16 sites. In our tests that line put InSb itself at +0.47 mm/s, and not at zero. How well it ranks similar crystals hasn't been tested.", "Spin–orbit coupling is left out, which can move the gradients at and beside Sb. In our tests it moved some heavy elements' by next to nothing, and Bi's in Bi₂Se₃ by over half.", "The gradients are those of the magnetic state, whose order, uneven filling of the orbitals or slight distortion can give a site a gradient or an asymmetry that the structure's symmetry forbids.", "The remaining notes are on the crystal's structure and ground state.", "r²SCAN can give a metal moments that are too large, or that the real one lacks, and can choose the wrong order."], "caution": "The crystal's structure or ground state is in some doubt; see the notes after the results.", "structure": {"cell": {"a": 4.163, "c": 16.538}, "sites": [["Na", "4e", 0, 0, 0.1811], ["Ti", "4c", 0, 0.5, 0], ["Sb", "4e", 0, 0, 0.3786], ["O", "2a", 0, 0, 0]], "relaxed_in": "r²SCAN", "starting_structure": "a measured one from the Crystallography Open Database"}, "values": {"sites": {"Sb": {"isomer_shift_mm_per_s": 1.05, "quadrupole_coupling_mm_per_s": 2.41, "Vzz_1e21_V_per_m2": -5.5, "asymmetry": 0.54, "contact_hyperfine_field_T": null}}}, "ground_state": {"method": "r²SCAN", "program": "dft", "energy_above_hull_meV_per_atom": 0, "magnetic_order": "antiferromagnetic"}, "notes_on_the_results": {"notes": ["At Sb the calculation gives a contact hyperfine field of size 3.5 to 4.7 T.", "By Löwdin's projections, Sb's valence shell holds 1.67 s and 4.23 p electrons, of which the p orbital along the axis of Vzz holds 1.45 electrons, and the two across it 1.39 each on average. These counts move charge from anions to cations, so they compare only between sites with like neighbours, and to about 0.03 electron. In our tests an imbalance of under 0.2 electron followed the gradient poorly. In a few test crystals an s electron was worth about −19 mm/s of shift, and a p electron +1.", "The remaining notes are on the crystal's structure and ground state.", "In its magnetic order, a distortion strains the crystal by up to 0.9% and shifts atoms by up to 0.06 Å, which is averaged out in the structure that is given. Before that averaging, half of Ti has 2 O at 2.05 and 2.08 Å and half has 2 O at 2.10 Å.", "The ground state's bands, in r²SCAN, touch or overlap only slightly, and that functional can close a real gap.", "The search for the ground state also went on from the structure and moments of another calculation of this crystal, which had ended lower than its usual starts, and whose times aren't counted here. That calculation began from its own structure, in space group I4/mmm, which may have been a measured one."]}, "run_times": {"this_property": ["r²SCAN single point with electric field gradients (14 atoms, 756 k-points, spin-polarised): 99 s on 16 vCPUs (Intel Xeon).", "r²SCAN single point with electric field gradients (14 atoms, 288 k-points, spin-polarised): 4.0 min on 4 vCPUs (Intel Xeon).", "r²SCAN single point (14 atoms, 288 k-points, spin-polarised): 5.1 min on 4 vCPUs (Intel Xeon).", "Together these used 63 vCPU-minutes."]}}